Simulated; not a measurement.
{"material": "amorphous SiO₂/largely crystalline HfO₂ with an oxide layer of 50% In and 50% Sc", "family": "dipole layers between amorphous silica and largely crystalline hafnia", "design": {"dopant": "In", "codopant": "Sc", "share": 50}, "added_cations_1e14_per_cm2": {"In": 3.63, "Sc": 3.63}, "method": "Learned potentials made this structure. NEP89 quenched the two films, and PET-MAD relaxed them, and then, with every mass set to 25 u, melted the middle of the stack at 5000 K, held it at 3200 K for 4.5 ps, cooled it to 1400 K in 9 ps and then to 100 K, and relaxed it. r²SCAN at 500 eV (PAW, Γ point, dipole correction) then relaxed it for up to 12 steps, towards 0.12 eV/Å. Atoms tagged 0 stayed where the potentials put them, and those tagged 2 moved as one body. The undoped stacks' and crystalline oxides' values were calculated beforehand in the DFT code, with the same PAW files. A threshold shift is the vacuum step of a blank, which is the same stack with a layer of HfO₂, less this stack's.", "check_against_measurements": "This method missed its check: for six elements, differences between mean shifts were 0.32 V off, where 0.25 was allowed and predicting no change gives 0.44. That supports a large change's direction, and not its size. The other quantities are unchecked. No measured shift was compared for In. Measured with Sc alone, in other stacks: −0.05 V for a whole film of its oxide, with fixed charge taken out (Adachi et al., ECS Transactions 11(4), 157, 2007).", "limits": "There is no silicon channel, gate metal or fixed charge, and the layer was put at the interface by hand. The potentials have no explicit long-range electrostatics. PET-MAD's energies favour large dipoles more than r²SCAN's do, so it probably exaggerates differences between layers. The slab's free faces can set its gap. The melt's height is fixed by an assumed volume for each oxide, which the added thickness mostly repeats.", "note": "This is one small glass. Its step scatters from glass to glass by 0.6 to 1.2 V, depending on the layer, so only the mean of many is a prediction. A state's shares are as the DFT code divides it among the atoms, and another division would give other shares.", "zero_of_the_shifts": "The blank only adds HfO₂ to HfO₂, which should shift nothing, yet its vacuum step lies 0.26 ± 0.05 V from that of the stack with no layer, for an unknown cause. So the zero of these shifts is unsure by about that much, and those from the blank were mostly more negative than the measured ones. This layer's mean shift is negative from the blank and positive from the stack with no layer, so the calculation doesn't show which way it moves a threshold.", "threshold_shift_of_all_cells_V": {"mean": -0.08, "standard_error": 0.066, "cells": 127, "mean_from_the_stack_with_no_layer": 0.192}, "r2SCAN": {"vacuum_step_hafnia_less_silica_eV": -2.529, "slab_gap_eV": 3.314, "highest_filled_state_shares": {"Si": 0.03, "O": 0.95, "Hf": 0.0, "Sc": 0.0, "In": 0.01}, "lowest_empty_state_shares": {"Si": 0.02, "O": 0.48, "Hf": 0.09, "Sc": 0.02, "In": 0.39}, "threshold_shift_V": 0.224, "largest_force_left_eV_per_angstrom": 0.112, "dopants": {"In": {"effective_coordination_number": 4.58, "oxygen_bond_angstrom": 2.114, "share_of_its_oxygens_on_Si": 0.47, "share_of_its_oxygens_on_Hf": 0.47}, "Sc": {"effective_coordination_number": 5.62, "oxygen_bond_angstrom": 2.122, "share_of_its_oxygens_on_Si": 0.42, "share_of_its_oxygens_on_Hf": 0.53}}, "Si_O_Si_bridges": 42, "oxygens_on_one_Si": 12, "O_O_bonds": 0}, "structure_from_the_learned_potentials": {"cell_angstrom": [10.5, 10.5, 29.0], "elements": "Si O Si Si Si O O Si O O Si O O O O O Si O Si O O O O Si O Si Si O O O O Si O O O Si Si Si O O O Si Si Si Si O Si O O O O O O Si O O Si O O O O O O O O O Si O O Si O O Hf Hf O O O O Hf O Hf O O O O O O O Hf O O O O Hf Hf O O O Hf Hf O O Hf Hf O O O Hf O O O O O O O Hf Hf O Hf O O O O O O O O Hf O Hf O Hf Hf O O Hf O Hf O Hf O Hf Hf O Sc O O O Sc Sc In O O In In O O In O O O O Sc O", "tags": "00010100000110000111010101100011010000111011011010101100001101001110101121222121112211121121222212212221221122112221221111221112121121122122111111111111111111111111", "positions_angstrom": [[4.517, 4.554, 6.402], [3.075, 4.313, 7.095], [4.161, 9.939, 6.419], [9.661, 7.004, 12.167], [8.043, 7.101, 6.484], [4.304, 1.056, 10.415], [4.951, 3.144, 5.745], [3.866, 0.668, 8.9], [1.1, 3.578, 8.762], [8.564, 9.489, 8.85], [5.426, 1.963, 6.762], [7.118, 9.985, 10.807], [7.767, 3.436, 12.78], [9.339, 2.092, 8.49], [1.422, 2.11, 6.654], [8.844, 5.83, 5.888], [1.598, 0.598, 7.235], [4.84, 8.844, 11.989], [4.788, 2.1, 11.617], [8.963, 8.113, 11.191], [9.036, 8.365, 6.546], [6.009, 6.341, 12.318], [6.899, 2.22, 7.328], [0.378, 3.652, 14.65], [2.257, 0.732, 8.714], [5.107, 5.388, 11.279], [8.632, 9.506, 10.461], [7.51, 6.721, 7.982], [4.508, 1.939, 8.116], [8.569, 0.456, 6.593], [1.122, 9.208, 12.51], [0.212, 0.036, 12.277], [5.689, 4.797, 7.508], [3.591, 5.84, 11.557], [2.621, 10.382, 6.199], [6.006, 6.187, 8.281], [9.541, 4.578, 6.603], [8.461, 1.982, 7.109], [4.92, 7.51, 14.42], [5.689, 5.889, 9.829], [9.777, 0.062, 10.953], [9.264, 9.726, 7.383], [2.263, 1.746, 13.392], [5.664, 7.775, 13.038], [1.624, 3.633, 7.209], [3.571, 2.244, 12.645], [7.231, 3.733, 14.315], [5.227, 0.574, 5.947], [8.757, 5.669, 11.967], [0.638, 4.596, 6.344], [10.278, 3.833, 13.18], [5.017, 7.252, 7.56], [1.12, 1.389, 12.29], [6.125, 9.953, 12.07], [9.304, 4.631, 8.237], [4.519, 5.859, 5.411], [5.155, 7.275, 5.934], [0.322, 10.137, 7.428], [2.381, 0.529, 14.459], [5.216, 10.42, 17.724], [6.736, 7.377, 5.55], [2.181, 7.816, 17.848], [4.384, 8.617, 5.512], [4.37, 9.854, 8.058], [2.05, 7.52, 14.426], [9.593, 3.513, 10.679], [9.096, 4.111, 12.107], [8.979, 3.137, 6.087], [8.962, 8.442, 18.144], [10.008, 3.449, 9.122], [5.806, 1.028, 12.402], [0.633, 6.604, 11.697], [3.713, 2.93, 22.069], [1.982, 6.46, 19.474], [8.956, 1.519, 21.584], [3.715, 1.558, 23.544], [1.966, 4.048, 21.767], [0.107, 10.263, 16.196], [0.214, 2.933, 22.064], [3.772, 2.243, 16.429], [5.477, 1.264, 19.441], [1.771, 5.13, 17.882], [5.462, 1.519, 21.583], [3.711, 6.817, 23.514], [0.253, 2.668, 19.962], [7.129, 7.89, 19.802], [7.266, 5.39, 19.793], [1.968, 9.304, 21.755], [5.484, 6.483, 19.424], [3.642, 5.348, 16.247], [7.214, 4.378, 23.588], [0.155, 5.394, 19.783], [3.71, 4.375, 23.589], [0.217, 8.188, 22.035], [5.462, 5.526, 23.153], [8.962, 4.045, 21.772], [5.772, 4.329, 14.571], [3.72, 9.614, 23.573], [8.966, 0.263, 23.161], [0.398, 9.059, 17.824], [5.462, 4.046, 21.777], [0.216, 4.378, 23.582], [7.216, 8.184, 22.04], [3.71, 3.969, 17.689], [0.213, 6.818, 23.507], [5.459, 6.773, 21.561], [3.715, 2.606, 19.724], [8.959, 6.759, 19.436], [5.471, 9.302, 21.758], [1.966, 6.777, 21.557], [0.152, 7.621, 16.296], [5.809, 2.613, 17.926], [7.211, 1.56, 23.545], [0.218, 9.615, 23.573], [0.216, 1.559, 23.534], [8.935, 1.274, 19.525], [3.718, 8.185, 22.037], [7.211, 6.818, 23.516], [7.326, 3.989, 18.391], [0.321, 7.91, 19.8], [5.727, 5.12, 17.742], [1.72, 2.64, 17.872], [8.958, 6.774, 21.558], [7.22, 9.615, 23.579], [7.196, 2.654, 19.999], [3.759, 5.348, 19.414], [1.88, 3.02, 14.39], [1.965, 5.526, 23.146], [7.334, 7.316, 16.316], [7.211, 2.932, 22.07], [8.942, 2.678, 18.061], [7.047, 8.956, 17.632], [8.963, 5.526, 23.148], [8.987, 5.331, 17.84], [8.273, 4.697, 15.095], [5.469, 0.264, 23.162], [1.97, 1.521, 21.582], [0.126, 3.99, 18.347], [8.966, 9.303, 21.756], [1.969, 0.264, 23.159], [7.31, 0.159, 19.186], [2.011, 1.325, 19.436], [3.731, 9.17, 18.382], [3.706, 7.862, 19.956], [1.899, 6.388, 16.048], [3.732, 0.088, 19.821], [0.09, 0.19, 19.186], [0.456, 5.027, 15.5], [9.061, 6.411, 15.638], [0.467, 8.825, 14.503], [5.598, 6.072, 15.72], [7.251, 2.224, 15.036], [2.205, 10.448, 17.761], [2.395, 7.265, 12.398], [8.922, 0.881, 15.285], [9.584, 7.416, 13.788], [5.235, 3.672, 11.302], [5.67, 1.407, 16.15], [10.333, 2.428, 15.603], [9.773, 10.461, 13.628], [7.349, 10.411, 16.261], [6.83, 8.976, 13.216], [1.796, 1.366, 16.153], [5.257, 7.849, 17.879]]}, "structure_after_r2SCAN": {"cell_angstrom": [10.5, 10.5, 29.0], "elements": "Si O Si Si Si O O Si O O Si O O O O O Si O Si O O O O Si O Si Si O O O O Si O O O Si Si Si O O O Si Si Si Si O Si O O O O O O Si O O Si O O O O O O O O O Si O O Si O O Hf Hf O O O O Hf O Hf O O O O O O O Hf O O O O Hf Hf O O O Hf Hf O O Hf Hf O O O Hf O O O O O O O Hf Hf O Hf O O O O O O O O Hf O Hf O Hf Hf O O Hf O Hf O Hf O Hf Hf O Sc O O O Sc Sc In O O In In O O In O O O O Sc O", "tags": "00010100000110000111010101100011010000111011011010101100001101001110101121222121112211121121222212212221221122112221221111221112121121122122111111111111111111111111", "positions_angstrom": [[4.517, 4.554, 6.402], [3.075, 4.313, 7.095], [4.161, 9.939, 6.419], [9.569, 6.882, 12.042], [8.043, 7.101, 6.484], [4.364, 1.02, 10.4], [4.951, 3.144, 5.745], [3.866, 0.668, 8.9], [1.1, 3.578, 8.762], [8.564, 9.489, 8.85], [5.426, 1.963, 6.762], [7.088, 9.99, 10.802], [7.823, 3.232, 12.699], [9.339, 2.092, 8.49], [1.422, 2.11, 6.654], [8.844, 5.83, 5.888], [1.598, 0.598, 7.235], [4.806, 8.854, 12.002], [4.832, 2.106, 11.565], [8.831, 8.038, 11.164], [9.036, 8.365, 6.546], [5.926, 6.344, 12.346], [6.899, 2.22, 7.328], [0.422, 3.475, 14.562], [2.257, 0.732, 8.714], [5.112, 5.373, 11.244], [8.583, 9.462, 10.446], [7.51, 6.721, 7.982], [4.508, 1.939, 8.116], [8.569, 0.456, 6.593], [1.182, 9.072, 12.345], [0.271, -0.089, 12.169], [5.689, 4.797, 7.508], [3.566, 5.775, 11.423], [2.621, 10.382, 6.199], [6.006, 6.187, 8.281], [9.541, 4.578, 6.603], [8.461, 1.982, 7.109], [4.97, 7.504, 14.486], [5.736, 5.914, 9.838], [9.774, -0.031, 10.908], [9.264, 9.726, 7.383], [2.324, 1.651, 13.249], [5.618, 7.793, 13.058], [1.624, 3.633, 7.209], [3.563, 2.292, 12.509], [7.267, 3.511, 14.217], [5.227, 0.574, 5.947], [8.646, 5.548, 11.934], [0.638, 4.596, 6.344], [10.307, 3.784, 13.125], [5.017, 7.252, 7.56], [1.159, 1.273, 12.183], [6.094, 9.953, 12.063], [9.304, 4.631, 8.237], [4.519, 5.859, 5.411], [5.155, 7.275, 5.934], [0.322, 10.137, 7.428], [2.525, 0.403, 14.261], [5.334, 10.184, 17.538], [6.736, 7.377, 5.55], [2.316, 7.58, 17.634], [4.384, 8.617, 5.512], [4.37, 9.854, 8.058], [2.062, 7.292, 14.192], [9.63, 3.448, 10.669], [9.1, 4.014, 12.07], [8.979, 3.137, 6.087], [9.087, 8.221, 17.969], [10.008, 3.449, 9.122], [5.794, 1.031, 12.42], [0.506, 6.488, 11.462], [3.848, 2.684, 21.852], [2.117, 6.223, 19.262], [9.091, 1.273, 21.367], [3.85, 1.312, 23.326], [2.101, 3.802, 21.55], [0.232, 10.061, 16.039], [0.349, 2.687, 21.848], [3.864, 2.01, 16.256], [5.612, 1.034, 19.232], [1.919, 4.889, 17.699], [5.596, 1.273, 21.366], [3.846, 6.571, 23.297], [0.379, 2.448, 19.748], [7.252, 7.652, 19.599], [7.398, 5.152, 19.56], [2.103, 9.058, 21.538], [5.61, 6.234, 19.216], [3.739, 5.14, 16.042], [7.348, 4.132, 23.371], [0.276, 5.17, 19.564], [3.845, 4.129, 23.372], [0.352, 7.942, 21.818], [5.596, 5.28, 22.936], [9.097, 3.799, 21.556], [5.804, 4.113, 14.41], [3.854, 9.368, 23.356], [9.101, 0.017, 22.944], [0.524, 8.828, 17.649], [5.596, 3.8, 21.56], [0.35, 4.132, 23.365], [7.351, 7.938, 21.822], [3.801, 3.75, 17.476], [0.348, 6.572, 23.29], [5.594, 6.527, 21.344], [3.84, 2.375, 19.503], [9.083, 6.518, 19.224], [5.606, 9.056, 21.541], [2.101, 6.531, 21.34], [0.258, 7.414, 16.126], [5.952, 2.36, 17.714], [7.346, 1.314, 23.328], [0.353, 9.369, 23.356], [0.35, 1.313, 23.317], [9.055, 1.053, 19.311], [3.852, 7.939, 21.82], [7.346, 6.572, 23.299], [7.446, 3.757, 18.145], [0.468, 7.68, 19.59], [5.829, 4.883, 17.535], [1.818, 2.41, 17.666], [9.092, 6.528, 21.341], [7.355, 9.368, 23.362], [7.328, 2.434, 19.78], [3.889, 5.111, 19.22], [1.922, 2.875, 14.293], [2.1, 5.28, 22.929], [7.444, 7.079, 16.172], [7.346, 2.685, 21.853], [9.065, 2.444, 17.843], [7.164, 8.713, 17.458], [9.098, 5.279, 22.931], [9.114, 5.123, 17.635], [8.277, 4.478, 15.034], [5.603, 0.017, 22.945], [2.104, 1.275, 21.365], [0.245, 3.77, 18.12], [9.101, 9.057, 21.539], [2.104, 0.018, 22.942], [7.437, -0.071, 19.01], [2.134, 1.099, 19.23], [3.85, 8.945, 18.198], [3.824, 7.619, 19.752], [2.018, 6.197, 15.842], [3.859, -0.146, 19.639], [0.212, -0.031, 18.996], [0.505, 4.811, 15.467], [9.155, 6.183, 15.518], [0.503, 8.618, 14.351], [5.69, 5.874, 15.527], [7.321, 2.007, 14.919], [2.327, 10.223, 17.581], [2.281, 7.158, 12.128], [9.006, 0.685, 15.183], [9.601, 7.244, 13.674], [5.298, 3.67, 11.258], [5.738, 1.144, 15.954], [10.39, 2.229, 15.472], [9.87, 10.285, 13.534], [7.47, 10.174, 16.117], [6.8, 8.986, 13.217], [1.89, 1.131, 15.983], [5.373, 7.617, 17.706]]}, "run_times": ["melt and quench of 2 cells with the learned potential PET-MAD, 64 runs (164 atoms): 2,557 to 7,213 s each on 4 vCPUs (AMD EPYC, Intel Xeon).", "r²SCAN relaxation, 128 runs (164 atoms): 101 to 719 s each on 16 vCPUs (AMD EPYC, Intel Xeon).", "HSE06 single point, 4 runs (164 atoms): 594 to 761 s each on 16 vCPUs (AMD EPYC, Intel Xeon)."]}